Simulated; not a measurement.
{"material": "Ti₅Si₃ on Cd₂SeTe(110)", "family": "semiconductors under one contact", "design": {"semiconductor": "Cd2SeTe", "face": "(110)", "contact": "Ti5Si3"}, "name": "Ti₅Si₃ on Cd₂SeTe(110)", "semiconductor": "Cd2SeTe", "semiconductor_face": "(110)", "contact": "Ti5Si3", "contact_structure": "Mn₅Si₃ type", "contact_space_group": "P6_3/mcm", "spin": "none, so any magnetic order is left out", "terminating_element": null, "segregated_element": null, "method": "Periodic cells of alternating semiconductor and contact, each with two interfaces and its own orientation of the contact, which takes the strain. The learned potential PET-MAD chose each cell's endings and arrangement. Our DFT code then relaxed all but the semiconductor's middle in r²SCAN (PAW, 480 eV). A barrier joins r²SCAN's Fermi level to the bulk's HSE06 band edges through the electrostatic potential in that middle, with spin–orbit coupling in the valence edge. It and the interface energy are means of the cell's two interfaces. The interface energy is against the bulk semiconductor and the strained contact, whose strain energy is the learned potential's, at the chemical potentials given, which are in the middle of any range that is left free, and against the pure element for any added atoms. That with no reservoir has each cell at the potentials that favour it least, of those that the two crystals allow with the difference between the two mixed elements held as given. A relaxation has settled once its forces are under 0.12 eV/Å and the next step promises under 0.03 eV, or once they are under 0.35 eV/Å and two steps have gained under 0.03 eV.", "check_against_measurements": {"summary": "The calculated electron barriers were compared with 84 published values, for cleanly laid metals and a few silicides on 16 semiconductors, and their difference between two semiconductors under one contact was 0.42 eV off (root mean square), or 0.38 eV without two partly finished cases. Diamond, SiC, GaN and ZnO were then set aside, as their barriers had been 0.6 to 1.2 eV off in separate checks of changing the contact, and on the other eleven it was 0.30 eV off, against 0.58 eV for predicting none, with barriers that were 0.16 eV too low on average, and nearly 0.4 eV on ZnS, ZnTe and CdTe. The difference between two contacts on one III–V crystal was worse than predicting none, and so was that between two nitrides or other such compounds on Si or Ge. On Ge, counting a later comparison, six of the seven contacts that were calculated under 0.35 eV measure 0.49 to 0.60. The ordered alloys, InAs, GaSb, AlSb, AlP, BP, BAs, BeTe, CdSe, the polar faces of CdS, compound contacts on any of these but Si and Ge, hole barriers, interface energies and the effect of changing the face are unchecked.", "properties": {"electron barrier": {"bar": "missed, with an error in a change of 0.42 eV, against a bar of 0.40 and 1.50 for predicting no change, once two partly finished cases are counted", "least_change_taken_as_resolved": "0.45 eV"}}, "failed": {"a barrier's change between two contacts on one III–V crystal": "an error in a change of 0.22 eV, against a bar of 0.40 and 0.17 for predicting no change", "a barrier's change between two nitrides or other such compounds on Si or Ge": "an error in a change of 0.36 eV, against a bar of 0.40 and 0.26 for predicting no change"}}, "notes": ["with one cell, the barrier is that of the arrangement found, and another search could give a different one", "every interface is clean and at 0 K; the search lets the outer 3 to 4 Å of each crystal mix, which for a reactive metal can take up most or all of the contact, as that may be only 11 Å thick", "the search is short and can miss the lowest arrangement, and the barriers have no image lowering or band bending", "the k-mesh is shifted to leave out the zone's centre, so states at a band's very edge aren't sampled; a negative barrier means that the Fermi level lies in the band, and its size is rough", "VASP supplied the band edges' small steps from the k-mesh to the true extrema, and the spin–orbit shift", "the two mixed elements' chemical potentials differ as the energies of formation of CdSe and CdTe do, or as nearly as the contact allows", "Cd₂SeTe is an ordered crystal, which stands for the alloy with equal parts", "a parent compound's calculated gap is 0.2 to 0.4 eV too narrow, so this crystal's is probably narrower than the real alloy's"], "caution": "Some of these results are doubtful; see the notes after them.", "electron_barrier_eV": -0.38, "hole_barrier_eV": 1.48, "hse06_band_gap_eV": 1.1, "interface_energy_J_per_m2": 0.8, "interface_energy_with_no_reservoir_J_per_m2": 1.14, "values_are": "means over the cells", "cells_without_a_result": 0, "barrier_standard_error_eV": 0.16, "barrier_standard_error_is": "from the difference between a cell's two interfaces", "chemical_potentials_against_the_elements_eV": {"Cd": -0.55, "Se": -0.95, "Te": -0.55, "Ti": -0.65, "Si": -1.08}, "cells": [{"contact_face": "(10-10)", "contact_strains_percent": [1.3, -1.5], "area_angstrom2": 113.9, "formula": "Cd48Se28Si48Te24Ti84", "electron_barrier_eV": -0.38, "hole_barrier_eV": 1.48, "interface_energy_J_per_m2": 0.8, "rough_electron_barriers_at_the_semiconductors_upper_and_lower_faces_from_the_field_in_its_middle_eV": [-0.23, -0.54], "k_mesh": [4, 2, 1], "largest_force_eV_per_angstrom": 0.093, "relaxation_settled": true, "thickest_mixed_layer_angstrom": 0.0, "contact_atoms": 132, "contact_atoms_over_3.6_angstrom_from_the_semiconductors": 104, "structure_from_the_learned_potential": {"lattice_angstrom": [[9.002, 0.0, 0.0], [0.0, 12.648, 0.0], [3.607, -3.142, 45.704]], "species": ["Ti", "Ti", "Ti", "Ti", "Ti", "Ti", "Ti", "Ti", "Ti", "Ti", "Ti", "Ti", "Si", "Si", "Si", "Si", "Si", "Si", "Si", "Si", "Si", "Si", "Si", "Si", "Ti", "Ti", "Ti", "Ti", "Ti", "Ti", "Ti", "Ti", "Ti", "Ti", "Ti", "Ti", "Se", "Se", "Se", "Se", "Cd", "Cd", "Se", "Cd", "Se", "Cd", "Cd", "Te", "Te", "Te", "Te", "Cd", "Cd", "Cd", "Se", "Cd", "Se", "Cd", "Se", "Cd", "Se", "Cd", "Cd", "Te", "Cd", "Te", "Cd", "Te", "Cd", "Te", "Se", "Cd", "Se", "Cd", "Se", "Cd", "Se", "Cd", "Cd", "Te", "Cd", "Te", "Cd", "Te", "Cd", "Te", "Se", "Cd", "Se", "Cd", "Se", "Cd", "Se", "Cd", "Cd", "Te", "Cd", "Te", "Cd", "Te", "Cd", "Te", "Se", "Cd", "Se", "Cd", "Se", "Cd", "Se", "Cd", "Cd", "Cd", "Cd", "Cd", "Te", "Te", "Te", "Te", "Se", "Cd", "Cd", "Se", "Se", "Cd", "Se", "Cd", "Cd", "Cd", "Te", "Cd", "Cd", "Te", "Te", "Se", "Te", "Se", "Ti", "Ti", "Ti", "Ti", "Ti", "Ti", "Ti", "Ti", "Ti", "Ti", "Ti", "Ti", "Si", "Si", "Si", "Si", "Si", "Si", "Si", "Si", "Si", "Si", "Si", "Si", "Ti", "Ti", "Ti", "Ti", "Ti", "Ti", "Ti", "Ti", "Ti", "Ti", "Ti", "Ti", "Si", "Si", "Si", "Si", "Si", "Si", "Ti", "Ti", "Ti", "Ti", "Ti", "Ti", "Ti", "Ti", "Ti", "Ti", "Ti", "Ti", "Ti", "Ti", "Ti", "Ti", "Ti", "Ti", "Si", "Si", "Si", "Si", "Si", "Si", "Si", "Si", "Si", "Si", "Si", "Si", "Ti", "Ti", "Ti", "Ti", "Ti", "Ti", "Ti", "Ti", "Ti", "Ti", "Ti", "Ti", "Si", "Si", "Si", "Si", "Si", "Si", "Ti", "Ti", "Ti", "Ti", "Ti", "Ti"], "cartesian_positions_angstrom": [[5.843, 3.816, -16.943], [5.846, 0.643, -16.905], [2.821, 4.875, -16.906], [8.858, 9.084, -16.907], [8.857, 12.24, -16.891], [2.854, 8.035, -16.874], [5.842, 8.557, -16.337], [7.337, 6.462, -16.35], [1.341, 2.228, -16.353], [2.862, 0.132, -16.341], [8.826, 4.337, -16.338], [4.358, 10.666, -16.335], [3.929, 2.502, -15.988], [1.767, 10.447, -15.956], [7.766, 1.978, -15.967], [4.743, 6.191, -15.949], [0.929, 6.672, -15.933], [6.952, 10.887, -15.894], [6.862, 4.555, -14.631], [4.815, 12.531, -14.582], [7.778, 8.37, -14.592], [1.766, 4.136, -14.585], [3.93, 8.797, -14.537], [0.924, 0.345, -14.54], [1.359, 8.575, -14.193], [5.832, 2.217, -14.228], [7.376, 0.125, -14.118], [4.333, 4.333, -14.089], [8.919, 10.68, -14.062], [2.839, 6.454, -14.078], [2.878, 1.735, -13.814], [5.801, 6.947, -13.768], [2.863, 11.194, -13.711], [8.814, 2.78, -13.715], [8.79, 5.894, -13.687], [5.847, 10.222, -13.599], [1.278, 7.071, -12.127], [4.45, 2.61, -12.107], [4.425, 5.951, -12.011], [7.583, 11.286, -11.976], [7.268, 8.333, -11.812], [7.092, 1.711, -11.666], [8.418, 4.28, -11.665], [1.566, 9.798, -11.554], [4.176, 10.841, -11.562], [1.479, 2.437, -11.446], [4.451, 12.304, -9.287], [2.238, 8.262, -9.067], [6.854, 7.935, -9.075], [2.243, 1.445, -8.956], [6.621, 1.451, -8.945], [4.446, 6.476, -9.233], [0.166, 6.518, -8.464], [8.925, 0.135, -8.294], [9.005, 10.886, -6.572], [6.664, 9.566, -6.75], [9.013, 4.63, -6.702], [6.614, 3.33, -6.742], [4.546, 11.146, -6.819], [2.402, 9.629, -6.657], [4.46, 4.904, -6.951], [2.365, 3.262, -6.75], [9.002, 12.537, -4.5], [6.751, 7.905, -4.5], [9.002, 6.213, -4.5], [6.751, 1.58, -4.5], [4.501, 12.537, -4.5], [2.25, 7.905, -4.5], [4.501, 6.213, -4.5], [2.25, 1.58, -4.5], [9.002, 11.068, -2.25], [6.751, 9.598, -2.25], [9.002, 4.744, -2.25], [6.751, 3.273, -2.25], [4.501, 11.068, -2.25], [2.25, 9.598, -2.25], [4.501, 4.744, -2.25], [2.25, 3.273, -2.25], [9.002, 12.537, 0.0], [6.751, 7.905, 0.0], [9.002, 6.213, 0.0], [6.751, 1.58, 0.0], [4.501, 12.537, 0.0], [2.25, 7.905, 0.0], [4.501, 6.213, 0.0], [2.25, 1.58, 0.0], [9.002, 11.068, 2.25], [6.751, 9.598, 2.25], [9.002, 4.744, 2.25], [6.751, 3.273, 2.25], [4.501, 11.068, 2.25], [2.25, 9.598, 2.25], [4.501, 4.744, 2.25], [2.25, 3.273, 2.25], [9.002, 12.537, 4.5], [6.751, 7.905, 4.5], [9.002, 6.213, 4.5], [6.751, 1.58, 4.5], [4.501, 12.537, 4.5], [2.25, 7.905, 4.5], [4.501, 6.213, 4.5], [2.25, 1.58, 4.5], [8.988, 11.067, 6.731], [6.705, 9.616, 6.732], [9.023, 4.649, 6.699], [6.747, 3.221, 6.775], [4.48, 11.118, 6.793], [2.258, 9.615, 6.72], [4.514, 4.699, 6.714], [2.293, 3.193, 6.797], [0.077, 0.072, 8.794], [8.974, 6.149, 8.864], [4.468, 6.192, 8.908], [4.515, 12.588, 9.05], [2.212, 7.829, 8.906], [6.749, 7.827, 8.927], [6.764, 1.621, 9.116], [2.297, 1.702, 9.209], [0.192, 11.161, 10.974], [7.05, 9.636, 10.988], [2.376, 9.623, 10.983], [4.704, 10.85, 11.118], [4.342, 4.721, 11.142], [6.648, 3.371, 11.287], [8.801, 4.972, 11.262], [1.98, 3.462, 11.478], [0.389, 11.757, 13.54], [4.872, 5.562, 13.59], [2.253, 8.797, 13.76], [8.273, 5.974, 13.76], [4.838, 10.302, 13.829], [1.853, 1.765, 13.938], [7.601, 8.987, 13.953], [7.017, 3.269, 14.008], [5.047, 0.495, 14.047], [1.852, 5.045, 14.367], [0.452, 10.067, 15.849], [6.478, 4.9, 15.906], [6.443, 1.742, 15.954], [0.486, 0.654, 15.964], [3.43, 5.966, 16.021], [3.47, 9.115, 16.095], [3.454, 1.199, 16.298], [1.953, 3.311, 16.33], [7.922, 7.497, 16.347], [6.4, 9.616, 16.385], [4.936, 11.722, 16.418], [0.44, 5.42, 16.45], [7.523, 11.93, 16.764], [2.357, 11.51, 16.766], [4.522, 3.532, 16.792], [5.39, 7.305, 16.827], [1.462, 7.75, 16.865], [8.43, 3.076, 16.852], [8.368, 9.381, 18.15], [1.545, 1.44, 18.164], [5.349, 0.971, 18.176], [7.521, 5.665, 18.198], [2.362, 5.162, 18.208], [4.551, 9.871, 18.257], [6.464, 3.308, 18.558], [0.442, 11.733, 18.571], [7.951, 1.181, 18.571], [1.945, 9.632, 18.592], [4.948, 5.414, 18.592], [3.436, 7.521, 18.602], [3.431, 12.264, 19.115], [3.465, 2.776, 19.121], [6.469, 11.221, 19.13], [6.447, 8.059, 19.156], [0.443, 6.984, 19.174], [0.453, 3.825, 19.164], [7.822, 2.693, 20.732], [1.825, 11.139, 20.735], [4.827, 6.918, 20.748], [5.074, 3.901, 20.732], [8.076, 12.347, 20.734], [2.065, 8.131, 20.751], [5.666, 1.164, 20.72], [8.672, 9.604, 20.719], [2.678, 5.379, 20.741], [7.219, 5.442, 20.736], [1.237, 1.229, 20.716], [4.223, 9.661, 20.758], [0.457, 6.996, 22.365], [3.46, 2.782, 22.353], [6.46, 11.209, 22.348], [0.434, 3.831, 22.354], [3.44, 12.262, 22.352], [6.442, 8.044, 22.362], [4.947, 5.41, 22.889], [7.95, 1.199, 22.885], [1.949, 9.633, 22.892], [6.448, 3.304, 22.893], [0.45, 11.741, 22.89], [3.447, 7.523, 22.903], [7.521, 5.644, 23.281], [1.523, 1.433, 23.268], [4.525, 9.863, 23.287], [2.373, 5.182, 23.28], [5.377, 0.962, 23.27], [8.377, 9.4, 23.274], [1.522, 7.755, 24.678], [4.523, 3.539, 24.67], [7.525, 11.97, 24.657], [8.374, 3.075, 24.666], [2.377, 11.507, 24.664], [5.377, 7.288, 24.67], [0.446, 5.414, 25.054], [3.449, 1.199, 25.043], [6.453, 9.63, 25.053], [7.95, 7.522, 25.058], [1.947, 3.308, 25.053], [4.952, 11.74, 25.058], [6.46, 4.888, 25.597], [0.464, 0.674, 25.58], [3.461, 9.104, 25.595], [3.439, 5.941, 25.592], [6.438, 1.722, 25.584], [0.439, 10.159, 25.588], [1.826, 4.814, 27.204], [4.821, 0.6, 27.202], [7.835, 9.022, 27.206], [8.071, 6.022, 27.214], [2.075, 1.81, 27.197], [5.073, 10.232, 27.205], [8.665, 3.28, 27.213], [2.678, 11.704, 27.205], [5.678, 7.495, 27.215], [1.232, 7.552, 27.237], [4.23, 3.339, 27.221], [7.221, 11.771, 27.194]]}, "structure_relaxed_in_r2scan": {"lattice_angstrom": [[9.002, 0.0, 0.0], [0.0, 12.648, 0.0], [3.6, -3.146, 45.716]], "species": ["Ti", "Ti", "Ti", "Ti", "Ti", "Ti", "Ti", "Ti", "Ti", "Ti", "Ti", "Ti", "Si", "Si", "Si", "Si", "Si", "Si", "Si", "Si", "Si", "Si", "Si", "Si", "Ti", "Ti", "Ti", "Ti", "Ti", "Ti", "Ti", "Ti", "Ti", "Ti", "Ti", "Ti", "Se", "Se", "Se", "Se", "Cd", "Cd", "Se", "Cd", "Se", "Cd", "Cd", "Te", "Te", "Te", "Te", "Cd", "Cd", "Cd", "Se", "Cd", "Se", "Cd", "Se", "Cd", "Se", "Cd", "Cd", "Te", "Cd", "Te", "Cd", "Te", "Cd", "Te", "Se", "Cd", "Se", "Cd", "Se", "Cd", "Se", "Cd", "Cd", "Te", "Cd", "Te", "Cd", "Te", "Cd", "Te", "Se", "Cd", "Se", "Cd", "Se", "Cd", "Se", "Cd", "Cd", "Te", "Cd", "Te", "Cd", "Te", "Cd", "Te", "Se", "Cd", "Se", "Cd", "Se", "Cd", "Se", "Cd", "Cd", "Cd", "Cd", "Cd", "Te", "Te", "Te", "Te", "Se", "Cd", "Cd", "Se", "Se", "Cd", "Se", "Cd", "Cd", "Cd", "Te", "Cd", "Cd", "Te", "Te", "Se", "Te", "Se", "Ti", "Ti", "Ti", "Ti", "Ti", "Ti", "Ti", "Ti", "Ti", "Ti", "Ti", "Ti", "Si", "Si", "Si", "Si", "Si", "Si", "Si", "Si", "Si", "Si", "Si", "Si", "Ti", "Ti", "Ti", "Ti", "Ti", "Ti", "Ti", "Ti", "Ti", "Ti", "Ti", "Ti", "Si", "Si", "Si", "Si", "Si", "Si", "Ti", "Ti", "Ti", "Ti", "Ti", "Ti", "Ti", "Ti", "Ti", "Ti", "Ti", "Ti", "Ti", "Ti", "Ti", "Ti", "Ti", "Ti", "Si", "Si", "Si", "Si", "Si", "Si", "Si", "Si", "Si", "Si", "Si", "Si", "Ti", "Ti", "Ti", "Ti", "Ti", "Ti", "Ti", "Ti", "Ti", "Ti", "Ti", "Ti", "Si", "Si", "Si", "Si", "Si", "Si", "Ti", "Ti", "Ti", "Ti", "Ti", "Ti"], "cartesian_positions_angstrom": [[5.853, 3.803, -16.972], [5.855, 0.664, -16.939], [2.841, 4.89, -16.952], [8.871, 9.103, -16.957], [8.865, 12.244, -16.906], [2.858, 8.033, -16.909], [5.853, 8.562, -16.34], [7.356, 6.473, -16.366], [1.346, 2.228, -16.337], [2.866, 0.134, -16.357], [8.836, 4.348, -16.35], [4.364, 10.668, -16.356], [3.94, 2.516, -16.003], [1.771, 10.444, -15.954], [7.764, 1.994, -15.966], [4.759, 6.173, -15.973], [0.95, 6.676, -15.953], [6.957, 10.898, -15.92], [6.845, 4.561, -14.658], [4.842, 12.541, -14.631], [7.793, 8.402, -14.635], [1.805, 4.158, -14.619], [3.905, 8.794, -14.572], [0.935, 0.333, -14.551], [1.338, 8.554, -14.178], [5.83, 2.218, -14.188], [7.388, 0.123, -14.102], [4.342, 4.334, -14.046], [8.9, 10.682, -14.06], [2.846, 6.463, -14.043], [2.87, 1.786, -13.828], [5.789, 6.975, -13.815], [2.893, 11.167, -13.712], [8.843, 2.811, -13.731], [8.843, 5.885, -13.733], [5.865, 10.21, -13.64], [1.266, 7.045, -12.102], [4.448, 2.626, -12.079], [4.441, 5.972, -12.023], [7.525, 11.287, -11.968], [7.259, 8.274, -11.817], [7.132, 1.782, -11.657], [8.458, 4.302, -11.61], [1.502, 9.809, -11.545], [4.123, 10.776, -11.502], [1.466, 2.376, -11.464], [4.431, 12.282, -9.339], [2.202, 8.228, -9.042], [6.829, 7.929, -9.026], [2.243, 1.447, -8.928], [6.606, 1.427, -8.932], [4.426, 6.471, -9.298], [0.124, 6.469, -8.503], [8.922, 0.14, -8.27], [9.0, 10.88, -6.548], [6.646, 9.577, -6.757], [9.008, 4.617, -6.679], [6.607, 3.322, -6.78], [4.538, 11.159, -6.798], [2.405, 9.635, -6.678], [4.466, 4.909, -6.922], [2.371, 3.278, -6.765], [9.002, 12.537, -4.5], [6.751, 7.905, -4.5], [9.002, 6.213, -4.5], [6.751, 1.58, -4.5], [4.501, 12.537, -4.5], [2.25, 7.905, -4.5], [4.501, 6.213, -4.5], [2.25, 1.58, -4.5], [9.002, 11.068, -2.25], [6.751, 9.598, -2.25], [9.002, 4.744, -2.25], [6.751, 3.273, -2.25], [4.501, 11.068, -2.25], [2.25, 9.598, -2.25], [4.501, 4.744, -2.25], [2.25, 3.273, -2.25], [9.002, 12.537, 0.0], [6.751, 7.905, 0.0], [9.002, 6.213, 0.0], [6.751, 1.58, 0.0], [4.501, 12.537, 0.0], [2.25, 7.905, 0.0], [4.501, 6.213, 0.0], [2.25, 1.58, 0.0], [9.002, 11.068, 2.25], [6.751, 9.598, 2.25], [9.002, 4.744, 2.25], [6.751, 3.273, 2.25], [4.501, 11.068, 2.25], [2.25, 9.598, 2.25], [4.501, 4.744, 2.25], [2.25, 3.273, 2.25], [9.002, 12.537, 4.5], [6.751, 7.905, 4.5], [9.002, 6.213, 4.5], [6.751, 1.58, 4.5], [4.501, 12.537, 4.5], [2.25, 7.905, 4.5], [4.501, 6.213, 4.5], [2.25, 1.58, 4.5], [8.985, 11.064, 6.708], [6.703, 9.617, 6.761], [9.027, 4.65, 6.672], [6.749, 3.233, 6.797], [4.483, 11.121, 6.771], [2.259, 9.626, 6.741], [4.517, 4.704, 6.697], [2.297, 3.203, 6.821], [0.085, 0.057, 8.803], [8.981, 6.142, 8.86], [4.461, 6.188, 8.918], [4.517, 12.592, 9.053], [2.213, 7.84, 8.906], [6.75, 7.822, 8.935], [6.771, 1.623, 9.112], [2.299, 1.703, 9.203], [0.202, 11.147, 10.955], [7.053, 9.64, 11.019], [2.397, 9.635, 11.023], [4.721, 10.88, 11.085], [4.324, 4.719, 11.122], [6.614, 3.352, 11.326], [8.786, 4.962, 11.214], [1.97, 3.477, 11.527], [0.309, 11.764, 13.555], [4.871, 5.494, 13.618], [2.383, 8.636, 13.687], [8.233, 5.92, 13.76], [4.845, 10.312, 13.844], [1.836, 1.783, 13.952], [7.654, 8.985, 13.938], [7.069, 3.251, 13.979], [5.076, 0.558, 14.028], [1.856, 5.051, 14.341], [0.439, 10.092, 15.891], [6.478, 4.867, 15.937], [6.41, 1.773, 15.999], [0.517, 0.612, 15.978], [3.429, 5.946, 16.035], [3.459, 9.131, 16.07], [3.459, 1.202, 16.256], [1.955, 3.334, 16.304], [7.908, 7.486, 16.33], [6.402, 9.612, 16.353], [4.947, 11.737, 16.392], [0.452, 5.429, 16.421], [7.523, 11.909, 16.778], [2.378, 11.52, 16.752], [4.491, 3.528, 16.811], [5.393, 7.312, 16.825], [1.436, 7.753, 16.886], [8.455, 3.078, 16.871], [8.364, 9.372, 18.158], [1.53, 1.472, 18.173], [5.333, 0.97, 18.188], [7.523, 5.66, 18.2], [2.352, 5.157, 18.222], [4.554, 9.875, 18.241], [6.456, 3.305, 18.563], [0.448, 11.739, 18.548], [7.938, 1.178, 18.578], [1.947, 9.642, 18.586], [4.943, 5.419, 18.577], [3.436, 7.521, 18.594], [3.429, 12.266, 19.12], [3.454, 2.771, 19.15], [6.466, 11.216, 19.145], [6.444, 8.061, 19.162], [0.434, 6.98, 19.185], [0.445, 3.84, 19.185], [7.82, 2.699, 20.74], [1.82, 11.148, 20.736], [4.832, 6.92, 20.744], [5.074, 3.9, 20.738], [8.079, 12.335, 20.736], [2.06, 8.128, 20.748], [5.679, 1.167, 20.721], [8.685, 9.607, 20.715], [2.692, 5.39, 20.739], [7.203, 5.437, 20.731], [1.217, 1.226, 20.713], [4.211, 9.654, 20.742], [0.469, 7.001, 22.378], [3.472, 2.787, 22.37], [6.475, 11.213, 22.363], [0.419, 3.829, 22.368], [3.425, 12.262, 22.363], [6.428, 8.041, 22.373], [4.947, 5.413, 22.887], [7.95, 1.198, 22.879], [1.95, 9.634, 22.885], [6.446, 3.302, 22.896], [0.451, 11.74, 22.892], [3.448, 7.524, 22.896], [7.522, 5.648, 23.268], [1.525, 1.438, 23.256], [4.527, 9.869, 23.271], [2.368, 5.177, 23.268], [5.373, 0.954, 23.259], [8.372, 9.395, 23.261], [1.525, 7.761, 24.688], [4.524, 3.544, 24.682], [7.526, 11.976, 24.672], [8.37, 3.069, 24.68], [2.376, 11.502, 24.678], [5.373, 7.286, 24.685], [0.444, 5.414, 25.052], [3.449, 1.199, 25.042], [6.451, 9.63, 25.056], [7.949, 7.521, 25.061], [1.946, 3.307, 25.058], [4.95, 11.737, 25.062], [6.468, 4.892, 25.584], [0.474, 0.676, 25.567], [3.473, 9.108, 25.582], [3.424, 5.935, 25.572], [6.422, 1.717, 25.57], [0.428, 10.155, 25.572], [1.826, 4.821, 27.202], [4.82, 0.599, 27.202], [7.841, 9.027, 27.201], [8.075, 6.014, 27.206], [2.076, 1.8, 27.192], [5.066, 10.233, 27.212], [8.686, 3.283, 27.216], [2.69, 11.707, 27.217], [5.69, 7.505, 27.228], [1.221, 7.551, 27.236], [4.215, 3.336, 27.221], [7.207, 11.763, 27.201]]}}], "notes_on_the_results": {"notes": ["at electron barriers under 0.14 eV the Fermi level is inside r²SCAN's own conduction band, whose electrons may hold the barrier up", "the search could add or remove atoms at the chemical potentials given, as if from a reservoir, and the interface energy includes what that gained; had the two crystals been their only source, with pure elements left over or the alloy's proportions shifted, the same cells would give 1.14 J/m², or less if those elements reacted in turn"]}, "run_times": ["structure search with the learned potential PET-MAD (232 atoms): 1,451 s on 16 vCPUs (AMD EPYC).", "r²SCAN relaxation in our DFT code (232 atoms): 429 s on 60 vCPUs (Intel Xeon).", "r²SCAN single point in our DFT code (232 atoms): 1,685 s on 60 vCPUs (Intel Xeon)."]}